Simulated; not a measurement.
{"formula": "CsCaTmBr6", "space_group": "P312", "property": "effective masses", "method": {"name": "r²SCAN+rVV10 without spin–orbit coupling or phonons, as the bare bands' conductivity masses, averaged over each edge's carriers at 300 K", "program": "Our DFT code and BoltzTraP2 26.3.1"}, "notes": ["A carrier's mass is the harmonic mean over directions.", "The distance to the next band is the least at one k-point, among the states within 0.1 eV of the edge.", "Real 4f levels, which are left out, can lie within the gap, and then take the place of a band edge.", "The remaining notes are on the crystal's structure and ground state.", "Tm is calculated as trivalent, with its 4f electrons held in the core, so their moment and levels are left out. Its PAW file is pslibrary's, regenerated with an added f projector that was set by agreement with VASP.", "Tm's empty 4f level may really lie below the conduction band, and narrow the gap.", "The gap in r²SCAN+rVV10 is usually too narrow, unless a real 4f level lies inside it."], "caution": "Some of these results are doubtful; see the notes after them.", "structure": {"cell": {"a": 7.32, "c": 7.775}, "sites": [["Cs", "1a", 0, 0, 0], ["Ca", "1d", "1/3", "2/3", 0.5], ["Tm", "1f", "2/3", "1/3", 0.5], ["Br", "6l", 0.3812, 0.0128, 0.7083]], "relaxed_in": "r²SCAN+rVV10", "starting_structure": "a calculated one from the Alexandria database"}, "values": {"electron_mass_mₑ": 3.6, "electron_masses_by_direction_mₑ": {"in the ab plane": 3.1, "along c": 5.1}, "electron_density_of_states_mass_mₑ": 6.5, "effective_density_of_conduction_states_at_300_K_per_cm3": 4.2e+20, "conduction_bottom_at": "H", "distance_to_the_next_conduction_band_eV": 0.01, "hole_mass_mₑ": 5.5, "hole_masses_by_direction_mₑ": {"in the ab plane": 4.3, "along c": 12}, "hole_density_of_states_mass_mₑ": 12, "effective_density_of_valence_states_at_300_K_per_cm3": 1e+21, "valence_top_at": "L", "distance_to_the_next_valence_band_eV": 0.0}, "ground_state": {"method": "r²SCAN+rVV10", "program": "our DFT code", "energy_above_hull_meV_per_atom": 31, "magnetic_order_without_4f_moments": "none"}, "notes_on_the_results": {"on_the_method": {"known_error": "We have no test on bands as narrow as its electrons' and holes', whose masses depend strongly on the functional, and whose real carriers often hop as small polarons."}}, "run_times": {"this_property": ["Our DFT code, r²SCAN+rVV10 single point with band energies, 2 runs (9 atoms, 48 k-points): 11 s (bands at 1 k-point) and 19 s (bands at 33 k-points) on 4 vCPUs (Intel Xeon).", "Our DFT code, r²SCAN+rVV10 single point with band energies, 4 runs (9 atoms, 48 k-points): from 15 s (bands at 137 k-points) to 66 s (bands at 320 k-points) on 16 vCPUs (Intel Xeon), summing to 2.3 min.", "BoltzTraP2, band interpolation and Boltzmann transport (9 atoms, 11 bands, 322 irreducible k-points): 8 s on 4 vCPUs (AMD EPYC).", "Together these used 39 vCPU-minutes."]}}